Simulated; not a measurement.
{"subject": "Segregation of Cu in place of Sc to the Σ3 (112)[1-10] symmetric tilt boundary of Al3Sc (L12)", "series": ["Guests in place of Sc at the Σ3 (112)[1-10] symmetric tilt boundary of Al3Sc (L12), in which the guest changes", "Cu in place of Sc at the grain boundaries of Al3Sc (L12), in which the boundary changes"], "method": "Plane-wave PAW r²SCAN, at a cutoff of 450 eV, with no spin–orbit coupling, zero-point energy or entropy. The periodic cell has 240 sites and one guest for every 1.64 nm² of the boundary, 13.6 Å from its images. Its size is fixed, and its second boundary, whose atoms are held, is 12.8 Å away. The learned potential PET-MAD proposed forms at the boundary from 45 starts. r²SCAN relaxed 6 of those forms, mostly the likeliest to be lowest. The perfect crystal, in a cell of 108 sites, was searched likewise. Throughout, the perfect crystal included, the guest replaces one Sc atom. It may prefer another sort of site, which isn't compared here. A guest beside a vacancy wasn't tried, and a large one may lie lower there. Relaxations ran to 0.015 eV/Å, looser than the program's default, on 2 k-points with a Gaussian smearing of 0.25 eV. Each energy is a single point on 15 k-points, at a smearing of 0.15 eV, with a search for lower electronic states, extrapolated to no smearing. In those the program solves a few k-points and interpolates to the rest, which isn't its default, and the search's trials take a coarser mesh. The other cells' meshes are about as dense. The other methods are such single points on r²SCAN's lowest structures, scaled to their own volume of Al3Sc: PBEsol (360 eV, lengths × 0.9961) and RPBE (360 eV, lengths × 1.0128). Neighbours are an element's atoms up to 1.25 times as far as its nearest. A Bader charge is left out where the program warned that the basins are ill-defined. A segregation energy is a form's energy less that of the guest's lowest form in the perfect crystal, so a negative one means that the boundary binds it. Whether the guest would dissolve or precipitate isn't tested.", "known_errors": "In our tests on 6 cases in conducting compounds, twice the area moved the lowest segregation energy by 0.03 eV on average (3% of the mean size, and at most 0.05 eV), and the change in the work of separation by 0.02 eV on average (2% of the mean size, and at most 0.03 eV). Harder searches on other potentials found a form over 0.05 eV lower, in the bulk or at the boundary, in 1 of 20 random cases, and on the faces in 1 of 20. The wider cells were of NiAl, RuAl and TiN, the searches were in those, ZrN and TaN, and neither had a silicide or an antisite.", "lab_check": "Too few measurements could be compared to pass or fail our segregation energies in conducting compounds. Against the only one, a loosely measured free energy in NiAl, r²SCAN bound the guest too strongly, by 438% of the measured size.", "clean_boundary": {"method": "r²SCAN", "crystal": "L12", "sigma": 3, "disorientation_deg": 60.0, "energy_J_m2": 0.94, "excess_volume_A": 0.29, "roomiest_hole_radius_A": 2.17, "roomiest_hole_radius_in_the_bulk_A": 2.04, "repeat_in_coincidence_cells": 2, "found_by": "A search of 9,263 trials on interatomic potentials, ranked by the learned PET-MAD, varied the grains' slide, the boundary's number of atoms and its repeat, at the crystal's composition. r²SCAN relaxed the lowest candidates, and this is the lowest of those that ended soundly, or the simplest that ties with it. Another form lies within 3% of its energy."}, "in_the_perfect_crystal": [{"form": "in place of Sc", "r²SCAN": {"site_without_the_guest": {"neighbours": "12 Al at a mean 2.89 Å", "Voronoi_volume_A3": 17.1}, "guest_off_that_site_A": 0.48, "guest_to_neighbours_A": {"Al": [2.56, 2.56, 2.56, 2.57, 2.83, 2.83, 2.85, 2.86, 3.16, 3.16, 3.16, 3.18]}, "guest_Voronoi_volume_A3": 15.9, "largest_move_of_the_host_A": 0.09, "guest_Bader_charge_e": -0.92}}], "at_the_boundary": [{"form": "in place of Sc, 1.2 Å from the plane (the roomiest site)", "such_places_per_nm2": 1.22, "r²SCAN": {"site_without_the_guest": {"neighbours": "11 Al at a mean 3.10 Å and 3 Sc at a mean 3.22 Å", "Voronoi_volume_A3": 19.8}, "guest_off_that_site_A": 1.1, "guest_to_neighbours_A": {"Al": [2.66, 2.66, 2.68, 2.68, 2.9, 2.9, 3.2, 3.2], "Sc": [2.91, 2.92, 2.93]}, "guest_Voronoi_volume_A3": 17.8, "largest_move_of_the_host_A": 0.26, "guest_Bader_charge_e": -0.91, "segregation_energy_eV": -1.48}}, {"form": "in place of Sc, 0.4 Å from the plane", "such_places_per_nm2": 2.44, "r²SCAN": {"site_without_the_guest": {"neighbours": "11 Al at a mean 3.00 Å and 1 Sc at a mean 3.05 Å", "Voronoi_volume_A3": 19.2}, "guest_off_that_site_A": 1.25, "guest_to_neighbours_A": {"Al": [2.54, 2.6, 2.61, 2.65, 2.73, 2.85, 2.86], "Sc": [2.91, 2.99]}, "guest_Voronoi_volume_A3": 17.6, "largest_move_of_the_host_A": 0.21, "guest_Bader_charge_e": -1.14, "segregation_energy_eV": -1.23}}, {"form": "in place of Sc, 2.0 Å from the plane (the tightest site)", "such_places_per_nm2": 2.44, "r²SCAN": {"site_without_the_guest": {"neighbours": "11 Al at a mean 2.84 Å", "Voronoi_volume_A3": 16.8}, "guest_off_that_site_A": 0.33, "guest_to_neighbours_A": {"Al": [2.55, 2.56, 2.64, 2.65, 2.69, 2.72, 2.75, 2.78, 2.85, 2.87]}, "guest_Voronoi_volume_A3": 15.0, "largest_move_of_the_host_A": 0.29, "segregation_energy_eV": -1.0}}, {"form": "in place of Sc, 2.8 Å from the plane", "such_places_per_nm2": 1.22, "r²SCAN": {"site_without_the_guest": {"neighbours": "11 Al at a mean 2.86 Å and 6 Sc at a mean 4.03 Å", "Voronoi_volume_A3": 17.3}, "guest_off_that_site_A": 0.48, "guest_to_neighbours_A": {"Al": [2.56, 2.56, 2.56, 2.61, 2.61, 2.81, 2.84, 2.84, 2.91, 3.13]}, "guest_Voronoi_volume_A3": 15.6, "largest_move_of_the_host_A": 0.23, "guest_Bader_charge_e": -1.07, "segregation_energy_eV": -0.45}}, {"form": "in place of Sc, 2.8 Å from the plane", "such_places_per_nm2": 1.22, "r²SCAN": {"site_without_the_guest": {"neighbours": "12 Al at a mean 2.88 Å", "Voronoi_volume_A3": 16.8}, "guest_off_that_site_A": 0.47, "guest_to_neighbours_A": {"Al": [2.52, 2.53, 2.63, 2.65, 2.68, 2.71, 2.75, 2.84, 3.01, 3.02]}, "guest_Voronoi_volume_A3": 15.4, "largest_move_of_the_host_A": 0.2, "guest_Bader_charge_e": -1.05, "segregation_energy_eV": -0.44}}, {"form": "in place of Sc, 3.0 Å from the plane", "such_places_per_nm2": 1.22, "r²SCAN": {"site_without_the_guest": {"neighbours": "12 Al at a mean 2.89 Å", "Voronoi_volume_A3": 17.1}, "guest_off_that_site_A": 0.61, "guest_to_neighbours_A": {"Al": [2.51, 2.51, 2.64, 2.64, 2.66, 2.81, 2.81, 2.82]}, "guest_Voronoi_volume_A3": 15.8, "largest_move_of_the_host_A": 0.23, "guest_Bader_charge_e": -1.23, "segregation_energy_eV": -0.34}}], "lowest_form": {"segregation_energy_eV": {"r²SCAN": -1.48, "PBEsol": -1.41, "RPBE": -1.25}, "agreement": "The methods agree on the sign. In r²SCAN, PBEsol and RPBE the boundary binds the guest. They span 0.23 eV, or 16% of the largest."}, "cohesion": {"method": "The cell is parted at the weakest cut that was found for the clean boundary (others may be as weak) by 13 Å of vacuum, with a dipole correction, and relaxed. The change in the work of separation is the guest's energy on the faces less that in its lowest form at the boundary (Rice and Wang's measure), so a positive one strengthens it and a negative one embrittles it. This is ideal brittle parting, with no plasticity, and it matters only as far as the guest gathers there. r²SCAN relaxed 3 of the potential's forms on the faces.", "lab_check": "Too few measurements could be compared to pass or fail our changes to cohesion in conducting compounds. r²SCAN had the right sign for 0 of 2 guests that mechanical tests find to strengthen NiAl's boundaries, or for 2 of 2 with the guest left where the cut finds it. No other compound was checked.", "doubts": ["Some of these results are doubtful; see the notes after them."], "with_the_guest_in_its_lowest_form_on_or_just_under_either_face": {"form": "in place of Sc, 1.7 Å beneath the outermost plane of a face that ends in Al", "r²SCAN": {"site_without_the_guest": {"neighbours": "8 Al at a mean 3.11 Å and 3 Sc at a mean 3.15 Å"}, "guest_off_that_site_A": 0.76, "guest_to_neighbours_A": {"Al": [2.59, 2.69, 2.74, 2.75, 2.78, 2.85, 2.98], "Sc": [2.86, 2.88, 2.89]}, "guest_Voronoi_volume_A3": 18.3, "largest_move_of_the_host_A": 0.77, "change_in_work_function_eV": 0.02, "segregation_energy_eV": -2.41}, "change_in_work_of_separation_eV_per_guest": {"r²SCAN": -0.92, "PBEsol": -0.93, "RPBE": -0.75}, "at_this_coverage": {"r²SCAN": {"J_m2": -0.09, "percent_of_the_clean_work": -3.8}}, "agreement": "The methods agree on the sign. In r²SCAN, PBEsol and RPBE it lowers the work of separation of the boundary. They span 0.18 eV, or 19% of the largest."}, "with_the_guest_left_where_that_cut_finds_it": "the same form", "notes_on_the_results": {"doubts": ["In r²SCAN, on the faces, the cell without the guest is magnetic, which may be an artefact."]}}, "structure": {"about": "The lowest form at the boundary, relaxed in r²SCAN, in Å, from the guest outwards. The boundary is normal to z.", "cell": [[11.559, 7.078, 0.0], [-11.559, 7.078, 0.0], [0.0, 0.0, 25.61]], "atoms": "Cu 0.00 0.00 0.00; Al -1.38 2.17 0.66; Al 1.38 2.17 0.66; Al -1.43 -0.10 2.26; Al 1.43 -0.10 2.26; Al -1.37 -2.39 -0.88; Al 1.38 -2.39 -0.88; Sc 0.00 -2.46 1.55; Sc 2.90 -0.08 -0.33; Sc -2.91 -0.07 -0.33; Al 1.48 1.96 -2.05; Al -1.48 1.96 -2.05; Al 1.45 -0.35 -3.53; Al -1.44 -0.35 -3.54; Al 0.00 2.22 3.17; Al 2.88 -2.45 1.49; Al -2.88 -2.45 1.49; Al 0.00 -2.74 -3.16; Al -1.48 4.46 -0.80; Al 1.48 4.46 -0.80; Sc 0.00 -0.14 4.79; Sc -2.89 2.24 3.16; Sc 2.89 2.23 3.16; Sc 0.00 4.58 1.57; Al 4.33 -0.08 2.26; Al -4.33 -0.08 2.26; Al -1.45 -2.50 4.00; Al 1.44 -2.50 4.00; Al -4.36 2.25 0.65; Al 4.37 2.25 0.65; Sc 0.00 1.95 -4.61; Al -1.39 -4.86 0.58; Al 1.39 -4.86 0.58; Al -4.37 -2.46 -0.89; Al 4.37 -2.46 -0.89; Sc -2.88 -2.76 -3.20; Sc 2.88 -2.76 -3.20; Al 4.30 1.99 -2.09; Al -4.30 1.98 -2.09; Al 0.00 4.38 -3.06; Al -4.33 -0.35 -3.49; Al 4.33 -0.35 -3.49; Al 2.88 -0.14 4.79; Al -2.88 -0.14 4.79; Al 1.54 -5.03 -2.12; Al -1.53 -5.03 -2.12; Al 2.90 4.63 1.53; Al -2.90 4.63 1.53; Al 2.88 1.91 -4.60; Al -2.88 1.91 -4.60; Al 0.00 -4.85 3.12; Al 5.76 0.01 -0.37; Al -5.76 0.01 -0.37; Sc 2.88 4.33 -3.17; Sc -2.88 4.33 -3.17; Al -1.44 2.23 5.67; Al 1.44 4.58 4.02; Al 1.44 2.23 5.67; Al -1.45 4.58 4.02; Al 0.00 -0.41 -6.26; Al -1.44 -2.80 -5.57; Al 1.44 -2.80 -5.57; Al 4.32 -2.49 4.00; Al -4.33 -2.49 4.00; Sc -2.88 -4.84 3.12; Sc 2.88 -4.84 3.12; Sc 5.77 -2.44 1.55; Sc -5.77 -2.44 1.55; Sc -2.89 -0.42 -6.24; Sc 2.90 -0.42 -6.24; Sc 0.00 -5.15 -4.64; Al -5.78 2.24 3.13; Al 5.78 2.24 3.14; Al 0.00 -2.51 6.53; Sc 0.00 6.94 -1.08; Al -5.78 -2.77 -3.13; Al 5.78 -2.77 -3.13; Al -1.43 4.29 -5.53; Al 1.44 4.29 -5.53; Al 1.43 -0.14 7.27; Al -1.43 -0.14 7.27; Al 4.33 2.24 5.65; Al -4.33 2.24 5.65; Sc 5.78 -0.12 4.78; Sc -5.78 -0.12 4.78; Al -2.91 -5.16 -4.63; Al 2.91 -5.16 -4.64; Al -1.44 1.94 -7.14; Al 1.44 1.94 -7.14; Al -7.18 2.26 0.63; Al 7.18 2.26 0.63; Al 7.22 -0.08 2.25; Al -7.22 -0.08 2.25; Al -4.33 -2.80 -5.55; Al -1.44 -4.85 5.65; Al 1.44 -4.85 5.65; Sc 2.89 -2.50 6.55; Sc -2.89 -2.50 6.55; Al 4.34 -2.81 -5.56; Al -7.16 -2.51 -0.87; Al 7.16 -2.51 -0.87; Sc -5.76 1.93 -4.66; Sc 5.76 1.93 -4.67; Al -7.20 2.00 -2.10; Al 7.21 2.00 -2.11; Al 0.00 4.57 6.54; Al -7.19 -0.35 -3.51; Al 7.20 -0.35 -3.51; Al -4.32 4.27 -5.54; Al 4.33 4.27 -5.54; Sc 0.00 6.94 4.75; Al -4.33 -0.11 7.26; Al 4.33 -0.11 7.26; Sc 0.00 2.20 8.20; Sc 2.89 4.58 6.55; Sc -2.90 4.58 6.55; Sc 0.00 -2.76 -8.05; Al -5.78 -0.43 -6.26; Al 5.78 -0.43 -6.26; Al -4.32 1.93 -7.15; Al 4.32 1.93 -7.15; Sc 8.60 -0.10 -0.36; Sc -8.60 -0.10 -0.36; Al 7.22 -2.49 4.01; Al -7.22 -2.49 4.01; Al -1.44 -0.39 -8.79; Al 1.45 -0.39 -8.79; Al -1.44 -5.13 -7.16; Al 1.45 -5.13 -7.16; Al 2.90 2.23 8.17; Al -2.90 2.23 8.17; Al -2.88 -2.76 -8.04; Al 2.89 -2.76 -8.04; Al 5.78 -2.48 6.53; Al -5.78 -2.48 6.53; Sc 0.00 4.32 -8.03; Al 0.00 6.66 -6.27; Al 7.23 2.24 5.64; Al -7.23 2.24 5.64; Sc 0.00 -4.88 8.19; Al -2.88 4.32 -8.03; Al 2.88 4.32 -8.03; Al 1.49 -2.60 9.16; Al -1.49 -2.60 9.16; Al 0.00 -0.25 9.73; Al -4.33 -0.40 -8.79; Al 4.33 -0.40 -8.79; Al 0.00 1.97 -9.66; Al 8.68 -0.14 4.76; Al -8.68 -0.13 4.76; Al -2.90 -4.85 8.17; Al 2.90 -4.85 8.17; Sc -2.88 -0.18 9.63; Sc 2.88 -0.18 9.63; Sc -5.78 2.23 8.12; Sc 5.78 2.23 8.12; Al 7.23 -0.11 7.25; Al -7.23 -0.11 7.25; Sc -2.88 1.96 -9.66; Sc -5.78 -2.78 -8.02; Sc 2.88 1.96 -9.66; Sc 5.78 -2.78 -8.02; Al 1.49 4.48 9.16; Al -1.50 4.48 9.16; Al -7.22 1.93 -7.15; Al 7.23 1.93 -7.16; Al -10.14 -0.08 2.17; Al 10.14 -0.08 2.17; Al -4.36 -2.57 9.27; Al 4.36 -2.57 9.27; Al -10.05 -0.32 -3.62; Sc -8.66 -0.42 -6.25; Al 10.05 -0.32 -3.62; Sc 8.67 -0.42 -6.25; Al 0.00 -5.10 -9.67; Al 1.56 2.14 10.70; Al -1.56 2.14 10.70; Al 1.42 -2.78 -10.61; Al -1.42 -2.78 -10.61; Sc 0.00 -0.38 -11.24; Al 5.78 -0.15 9.68; Al -5.78 -0.15 9.68; Sc -2.89 -5.12 -9.66; Sc 2.89 -5.12 -9.67; Al -7.22 -0.40 -8.79; Al 7.23 -0.40 -8.79; Al -5.78 1.95 -9.66; Al 5.78 1.95 -9.66; Al -1.42 4.30 -10.60; Al 1.42 4.30 -10.60; Al -2.90 -0.43 -11.27; Al 2.90 -0.43 -11.27; Al -4.34 -2.80 -10.54; Al 4.34 -2.80 -10.55; Al -4.35 2.18 10.70; Al 4.35 2.18 10.70; Al 1.56 -4.94 10.70; Al -1.56 -4.94 10.70; Al 0.00 6.82 9.73; Al 7.20 -2.57 9.27; Al -7.20 -2.57 9.28; Sc 0.00 -2.74 11.72; Al 1.48 -0.29 12.01; Al -1.49 -0.29 12.01; Al -4.34 4.28 -10.54; Al 4.34 4.28 -10.54; Al -1.39 2.04 -12.19; Al 1.39 2.04 -12.19; Al 10.13 -0.13 7.26; Al -10.13 -0.13 7.26; Sc 0.00 4.33 11.72; Sc -5.78 -0.44 -11.24; Sc 5.78 -0.44 -11.24; Al -4.39 -0.38 11.94; Al 4.39 -0.37 11.94; Sc -8.68 -0.18 9.63; Sc 8.68 -0.18 9.63; Al 4.37 1.96 -12.16; Al -4.37 1.96 -12.16; Al -7.21 2.18 10.70; Al 7.21 2.18 10.70; Sc 0.00 6.69 -11.24; Sc 2.96 -2.78 12.45; Sc -2.96 -2.78 12.45; Al -1.39 -5.04 -12.19; Al 1.39 -5.04 -12.19; Al -10.11 -0.40 -8.80; Al 10.11 -0.39 -8.80; Sc 2.96 4.30 12.45; Sc -2.96 4.30 12.45; Al -7.17 -0.38 11.94; Al 7.17 -0.37 11.94; Al 5.78 -2.87 12.46; Al -5.78 -2.87 12.46; Al -8.66 -0.43 -11.27; Al 8.66 -0.43 -11.27; Al 7.18 1.96 -12.16; Al -7.19 1.96 -12.16; Al 10.07 -0.29 12.01; Al -10.07 -0.29 12.01"}, "run_times": ["relaxations with the learned potential PET-MAD, which propose the guest's sites, 3 runs (108 to 240 atoms): 149 to 577 s each on 16 vCPUs (AMD EPYC).", "r²SCAN relaxation, 10 runs (108 to 240 atoms): 72 to 879 s each on 8 vCPUs (AMD EPYC, Intel Xeon).", "r²SCAN single point, with a search for lower electronic states, in the DFT code, 2 runs (108 atoms): 221 to 531 s each on 8 vCPUs (AMD EPYC, Intel Xeon).", "PBEsol stresses of the perfect crystal, for its lattice, in the DFT code (4 atoms): 5 s on 16 vCPUs (AMD EPYC).", "PBEsol single point, with a search for lower electronic states, in the DFT code, 2 runs (108 atoms): 75 to 266 s each on 8 vCPUs (AMD EPYC, Intel Xeon).", "RPBE stresses of the perfect crystal, for its lattice, in the DFT code (4 atoms): 5 s on 16 vCPUs (AMD EPYC).", "RPBE single point, with a search for lower electronic states, in the DFT code, 2 runs (108 atoms): 100 to 259 s each on 8 vCPUs (AMD EPYC, Intel Xeon).", "r²SCAN single point, with a search for lower electronic states, in the DFT code, in which at least one calculation stopped for want of memory: 106 s on 16 vCPUs (AMD EPYC 9755).", "r²SCAN single point, with a search for lower electronic states, in the DFT code, 9 runs (240 atoms): 52 to 145 s each on one H100.", "PBEsol single point, with a search for lower electronic states, in the DFT code, 4 runs (240 atoms): 27 to 52 s each on one H100.", "RPBE single point, with a search for lower electronic states, in the DFT code, 4 runs (240 atoms): 27 to 51 s each on one H100.", "r²SCAN relaxation, 3 runs (240 atoms): 29 to 40 s each on one H100.", "r²SCAN relaxation, 3 runs (240 atoms): 487 to 1,189 s each on 16 vCPUs (AMD EPYC, Intel Xeon)."]}